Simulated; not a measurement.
{"material": "amorphous Ta₀.₇P₀.₃O₂.₅ on InGaSb₂", "family": "amorphous insulators on silicon, germanium and other cubic channels", "design": {"channel": "InGaSb2", "host": "Ta", "guest": "P", "share": 0.3, "nitrogen": 0}, "what": "one periodic stack of amorphous Ta₀.₇P₀.₃O₂.₅ and InGaSb₂(001), with two interfaces", "formula": "Ga24In24Ta32O127P14Sb40", "method": "A stack is periodic, with two abrupt interfaces on InGaSb₂(001), and has no native oxide, interlayer, hydrogen or fixed charge. Both of the channel's faces end in Ga and In. The insulator has just enough extra anions to take the electrons of the faces' cut bonds. The channel is an unstrained, ordered cell of eight atoms, and not a random alloy. The insulator was melted and quenched between the faces by the learned potential PET-MAD, with every mass set to 25 u, under restraints that keep the channel whole, its back bonds free of anions, the anions apart and the film unpolarised. Then r²SCAN relaxed it for up to about eight steps at one k-point, with the channel's inner planes held, and lined up the two sides by the potentials at their atoms. The insulator's edges are medians over 6 cells of the glass alone, which PET-MAD quenched and r²SCAN relaxed. They are from PBE0 with 1/ε∞ of exact exchange, in one snapshot of PET-MAD's zero-point and 300 K vibrations. The channel's edges are HSE06's at r²SCAN's lattice, with the valence edge raised as spin–orbit coupling raises r²SCAN's. The code is our DFT code, but for the channel's lattice and spin–orbit shift and the glass's ε∞, which are VASP's.", "check_against_measurements": {"summary": "This method failed its check, against internal photoemission from one group on 12 channels and photoemission from seven groups on silicon. Between channels, a change in the insulator's conduction edge over the channel's valence edge was 0.68 eV off (root mean square), where 0.5 was allowed and predicting no change gives 0.70. A change of insulator was 0.69 eV off for electrons, against 0.64, and 0.87 for holes, against 0.92. Without silica, both were about twice as far off as predicting no change. Against internal photoemission, the conduction edges of insulators other than silica lay 0.5 eV too low on silicon, on average, and 0.5 eV too high on germanium. Barriers for holes were 0.7 eV too high on average, and Al₂O₃'s and HfO₂'s on silicon 0.9 to 2.3 eV too high. Nine of the alloy channels weren't compared, SiGe among them. The channel's gap, which the barrier for electrons subtracts, is unchecked, as are the density, the permittivity and the bonds.", "properties": {}}, "caveats": ["The potential feels no long-range field, and it sets where the ions near the interface end up, and so the interface's dipole. Melting eight pairs again in r²SCAN moved their mean barriers by up to 0.7 eV, and the standard errors leave that out.", "A stack has a gap if r²SCAN gives it over 0.3 eV at its one k-point. The others are averaged in, and the mean is unsound if they are the majority.", "By our own rule, a cell is partly crystallised if its cations' strongest Bragg peak is over half a perfect crystal's. Glassy ones have 0.15 to 0.4 of it, and some lie between.", "The hybrid's gaps of these glasses can miss those of real films by about 2 eV either way. Silica's is 9.9 eV against a measured 8.9 (Afanas'ev and Stesmans, 2000)."], "caution": "Some of these results are doubtful; see the notes after them.", "this_stack": {"electron_barrier_ev": 2.356, "hole_barrier_ev": 3.602, "r2scan_gap_at_one_k_point_ev": 0.204}, "mean_of_all_stacks": {"electron_barrier_ev": 1.949, "hole_barrier_ev": 4.01, "percent_with_a_gap": 90.0}, "partly_crystallised": false, "strongest_bragg_peak_of_the_cations": 0.171, "mean_atom_of_the_channel_faces": {"bonds_to_insulator_anions": 2.438, "bonds_to_insulator_cations": 0.062, "bonds_along_the_face": 0.0, "share_with_under_four_bonds": 0.125}, "largest_force_left_ev_angstrom": 0.99, "quench_ps": 13.8, "structure_from_learned_potential": {"lattice_angstrom": [[12.697, 0.0, 0.0], [0.0, 12.697, 0.0], [0.0, 0.0, 34.497]], "sites_fractional": [["Ga", 0.9766, 0.9728, 0.4578], ["In", 0.2647, 0.2638, 0.4639], ["Ga", 0.9976, 0.5073, 0.4568], ["In", 0.2662, 0.8022, 0.4723], ["Ga", 0.4892, 0.0105, 0.4451], ["In", 0.7268, 0.1956, 0.4638], ["Ga", 0.488, 0.4788, 0.459], ["In", 0.7942, 0.7731, 0.4595], ["Sb", 0.1219, 0.3788, 0.4161], ["Sb", 0.3739, 0.1458, 0.4066], ["Sb", 0.1206, 0.8725, 0.414], ["Sb", 0.381, 0.6368, 0.4216], ["Sb", 0.6194, 0.3605, 0.4158], ["Sb", 0.8883, 0.1256, 0.4142], ["Sb", 0.6182, 0.871, 0.4134], ["Sb", 0.8816, 0.6259, 0.4096], ["Ga", 0.0019, 0.2555, 0.3699], ["In", 0.2472, 0.0012, 0.3681], ["Ga", 0.0034, 0.75, 0.3674], ["In", 0.2559, 0.508, 0.3713], ["Ga", 0.505, 0.2568, 0.3658], ["In", 0.7507, 0.0, 0.37], ["Ga", 0.4994, 0.7489, 0.3702], ["In", 0.7426, 0.4934, 0.3692], ["Sb", 0.1164, 0.125, 0.3221], ["Sb", 0.3836, 0.375, 0.3221], ["Sb", 0.1164, 0.625, 0.3221], ["Sb", 0.3836, 0.875, 0.3221], ["Sb", 0.6164, 0.125, 0.3221], ["Sb", 0.8836, 0.375, 0.3221], ["Sb", 0.6164, 0.625, 0.3221], ["Sb", 0.8836, 0.875, 0.3221], ["Ga", 0.0, 0.0, 0.276], ["In", 0.25, 0.25, 0.276], ["Ga", 0.0, 0.5, 0.276], ["In", 0.25, 0.75, 0.276], ["Ga", 0.5, 0.0, 0.276], ["In", 0.75, 0.25, 0.276], ["Ga", 0.5, 0.5, 0.276], ["In", 0.75, 0.75, 0.276], ["Sb", 0.1164, 0.375, 0.23], ["Sb", 0.3836, 0.125, 0.23], ["Sb", 0.1164, 0.875, 0.23], ["Sb", 0.3836, 0.625, 0.23], ["Sb", 0.6164, 0.375, 0.23], ["Sb", 0.8836, 0.125, 0.23], ["Sb", 0.6164, 0.875, 0.23], ["Sb", 0.8836, 0.625, 0.23], ["Ga", 0.0, 0.25, 0.184], ["In", 0.25, 0.0, 0.184], ["Ga", 0.0, 0.75, 0.184], ["In", 0.25, 0.5, 0.184], ["Ga", 0.5, 0.25, 0.184], ["In", 0.75, 0.0, 0.184], ["Ga", 0.5, 0.75, 0.184], ["In", 0.75, 0.5, 0.184], ["Sb", 0.1164, 0.125, 0.138], ["Sb", 0.3836, 0.375, 0.138], ["Sb", 0.1164, 0.625, 0.138], ["Sb", 0.3836, 0.875, 0.138], ["Sb", 0.6164, 0.125, 0.138], ["Sb", 0.8836, 0.375, 0.138], ["Sb", 0.6164, 0.625, 0.138], ["Sb", 0.8836, 0.875, 0.138], ["Ga", 0.997, 0.0003, 0.0918], ["In", 0.2361, 0.2656, 0.0921], ["Ga", 0.9891, 0.5148, 0.0918], ["In", 0.2402, 0.7608, 0.0946], ["Ga", 0.5036, 0.9953, 0.0933], ["In", 0.7496, 0.2472, 0.0894], ["Ga", 0.5049, 0.4912, 0.0943], ["In", 0.7461, 0.7547, 0.09], ["Sb", 0.1102, 0.4003, 0.0449], ["Sb", 0.3681, 0.1188, 0.0548], ["Sb", 0.1074, 0.874, 0.0471], ["Sb", 0.3916, 0.6341, 0.0584], ["Sb", 0.6196, 0.3822, 0.0432], ["Sb", 0.8807, 0.1154, 0.0424], ["Sb", 0.6209, 0.8888, 0.0435], ["Sb", 0.8613, 0.6164, 0.044], ["Ga", 0.9571, 0.294, 0.0093], ["In", 0.2496, 0.9995, 0.003], ["Ga", 0.9754, 0.7501, 0.001], ["In", 0.2507, 0.5488, 0.0065], ["Ga", 0.5095, 0.2216, 0.0166], ["In", 0.7858, 0.9587, 0.9869], ["Ga", 0.521, 0.7285, 0.0099], ["In", 0.7472, 0.4764, 0.9815], ["O", 0.7498, 0.332, 0.8232], ["O", 0.4085, 0.7116, 0.5939], ["Ta", 0.0365, 0.7583, 0.6045], ["O", 0.3694, 0.9214, 0.5895], ["P", 0.0378, 0.6959, 0.5129], ["O", 0.6551, 0.7455, 0.9207], ["O", 0.242, 0.7229, 0.9598], ["P", 0.8053, 0.4331, 0.5031], ["Ta", 0.3745, 0.9457, 0.5325], ["Ta", 0.3152, 0.8099, 0.6193], ["O", 0.175, 0.1189, 0.4774], ["O", 0.6027, 0.4603, 0.7349], ["O", 0.7719, 0.8674, 0.6913], ["O", 0.5734, 0.6383, 0.5672], ["O", 0.5422, 0.2651, 0.528], ["O", 0.9032, 0.8183, 0.584], ["Ta", 0.6245, 0.1371, 0.6381], ["O", 0.3585, 0.1139, 0.5436], ["O", 0.8247, 0.9247, 0.782], ["P", 0.0618, 0.4115, 0.7112], ["O", 0.56, 0.1437, 0.9759], ["O", 0.8418, 0.353, 0.9909], ["O", 0.2654, 0.3829, 0.8646], ["O", 0.1237, 0.073, 0.6528], ["O", 0.0949, 0.8126, 0.9068], ["O", 0.1333, 0.3667, 0.7452], ["Ta", 0.8666, 0.2257, 0.6873], ["Ta", 0.416, 0.9315, 0.878], ["O", 0.1202, 0.3798, 0.6733], ["Ta", 0.6294, 0.9018, 0.6923], ["O", 0.7614, 0.3254, 0.7064], ["O", 0.0931, 0.2811, 0.8843], ["O", 0.0406, 0.6712, 0.5572], ["O", 0.1907, 0.208, 0.7073], ["P", 0.2216, 0.2752, 0.7445], ["O", 0.3822, 0.9525, 0.4739], ["O", 0.6876, 0.4938, 0.6634], ["Ta", 0.3663, 0.9625, 0.7948], ["O", 0.8226, 0.692, 0.7681], ["O", 0.6499, 0.8356, 0.7463], ["O", 0.8459, 0.9224, 0.4614], ["O", 0.4127, 0.0439, 0.8375], ["O", 0.6576, 0.5112, 0.8194], ["O", 0.5347, 0.796, 0.6799], ["Ta", 0.9965, 0.1905, 0.9189], ["O", 0.5746, 0.4224, 0.5817], ["O", 0.3961, 0.7517, 0.748], ["O", 0.1092, 0.7191, 0.7532], ["Ta", 0.1162, 0.6747, 0.9212], ["O", 0.4891, 0.8953, 0.7833], ["O", 0.8735, 0.0897, 0.8244], ["O", 0.3767, 0.3197, 0.5738], ["O", 0.3389, 0.7335, 0.6667], ["Ta", 0.8677, 0.2346, 0.8333], ["O", 0.4923, 0.1458, 0.6695], ["O", 0.792, 0.4587, 0.7711], ["O", 0.5991, 0.1235, 0.5865], ["Ta", 0.4382, 0.6846, 0.7043], ["Ta", 0.4928, 0.1302, 0.7234], ["O", 0.8454, 0.4988, 0.8397], ["P", 0.8152, 0.7951, 0.5541], ["O", 0.9231, 0.43, 0.493], ["O", 0.4406, 0.7195, 0.9654], ["Ta", 0.6756, 0.5944, 0.5266], ["O", 0.7598, 0.3239, 0.5006], ["O", 0.3434, 0.8618, 0.8377], ["O", 0.4882, 0.6419, 0.8125], ["O", 0.5585, 0.3714, 0.8575], ["O", 0.7585, 0.7906, 0.9796], ["O", 0.3491, 0.8808, 0.9842], ["O", 0.628, 0.2884, 0.6376], ["O", 0.6827, 0.0156, 0.9428], ["O", 0.4418, 0.4358, 0.7882], ["O", 0.0279, 0.9322, 0.7905], ["O", 0.1178, 0.7805, 0.5034], ["O", 0.7879, 0.6859, 0.8663], ["O", 0.1905, 0.7661, 0.5993], ["Ta", 0.9152, 0.9405, 0.8299], ["O", 0.1028, 0.937, 0.7035], ["O", 0.2426, 0.9179, 0.6532], ["O", 0.935, 0.0662, 0.9394], ["Ta", 0.6872, 0.8002, 0.8671], ["Ta", 0.5055, 0.5007, 0.8289], ["O", 0.7798, 0.4821, 0.5437], ["O", 0.3233, 0.333, 0.7314], ["Ta", 0.804, 0.8243, 0.7459], ["O", 0.3513, 0.5125, 0.9628], ["P", 0.2415, 0.1034, 0.9179], ["O", 0.141, 0.1223, 0.5509], ["Ta", 0.2672, 0.2189, 0.5608], ["Ta", 0.5685, 0.3244, 0.9074], ["O", 0.2209, 0.3632, 0.9315], ["O", 0.3581, 0.8224, 0.9136], ["O", 0.7845, 0.9057, 0.8615], ["Ta", 0.583, 0.1182, 0.5295], ["Ta", 0.1252, 0.2273, 0.6568], ["P", 0.7621, 0.4516, 0.8135], ["O", 0.0293, 0.0118, 0.5059], ["O", 0.9811, 0.2286, 0.6488], ["O", 0.2253, 0.2157, 0.7804], ["O", 0.6255, 0.6466, 0.985], ["O", 0.9444, 0.7855, 0.833], ["O", 0.0096, 0.6703, 0.641], ["O", 0.9566, 0.3559, 0.711], ["Ta", 0.0281, 0.9394, 0.9299], ["O", 0.5507, 0.8728, 0.8721], ["O", 0.9495, 0.7933, 0.7273], ["O", 0.7655, 0.1463, 0.6568], ["Ta", 0.7428, 0.4671, 0.7158], ["Ta", 0.3288, 0.4738, 0.9125], ["O", 0.7741, 0.6836, 0.5623], ["Ta", 0.4713, 0.3909, 0.541], ["O", 0.0682, 0.5959, 0.4901], ["O", 0.5687, 0.6612, 0.7358], ["O", 0.2874, 0.0082, 0.8991], ["P", 0.1403, 0.0567, 0.513], ["O", 0.6498, 0.7642, 0.8167], ["O", 0.5991, 0.0301, 0.7242], ["Ta", 0.1052, 0.8638, 0.7528], ["Ta", 0.5774, 0.4266, 0.637], ["P", 0.4692, 0.609, 0.5877], ["O", 0.1196, 0.0939, 0.9113], ["P", 0.5859, 0.0845, 0.9376], ["O", 0.8552, 0.5682, 0.712], ["O", 0.5229, 0.2614, 0.742], ["O", 0.7218, 0.1155, 0.5189], ["O", 0.6116, 0.1768, 0.9082], ["O", 0.4008, 0.543, 0.7151], ["O", 0.0246, 0.261, 0.9623], ["O", 0.6576, 0.4047, 0.936], ["Ta", 0.9627, 0.6423, 0.7435], ["O", 0.4909, 0.0265, 0.9216], ["O", 0.2173, 0.9644, 0.521], ["O", 0.2258, 0.2987, 0.5203], ["O", 0.5641, 0.1145, 0.4717], ["Ta", 0.4596, 0.4093, 0.7302], ["O", 0.1363, 0.9534, 0.9629], ["O", 0.2026, 0.2455, 0.6125], ["O", 0.7493, 0.5185, 0.478], ["O", 0.62, 0.9852, 0.6477], ["O", 0.9938, 0.9687, 0.8744], ["O", 0.9228, 0.7308, 0.5046], ["O", 0.3526, 0.8034, 0.5233], ["O", 0.013, 0.6219, 0.8843], ["O", 0.9807, 0.598, 0.7946], ["O", 0.0478, 0.6538, 0.9678], ["O", 0.6759, 0.7063, 0.4941], ["O", 0.4282, 0.5265, 0.8756], ["P", 0.3454, 0.7883, 0.9559], ["O", 0.5577, 0.5061, 0.5078], ["O", 0.3997, 0.3926, 0.4889], ["O", 0.0528, 0.8956, 0.6345], ["P", 0.7079, 0.6998, 0.9574], ["O", 0.4354, 0.3506, 0.9242], ["O", 0.0554, 0.5292, 0.7186], ["P", 0.1299, 0.9545, 0.6604], ["O", 0.5218, 0.9796, 0.5324], ["O", 0.3843, 0.0661, 0.7511], ["O", 0.8998, 0.1362, 0.7229], ["Ta", 0.9175, 0.6447, 0.8436], ["O", 0.4932, 0.566, 0.6289], ["O", 0.2704, 0.1237, 0.9594], ["O", 0.4057, 0.5322, 0.5633], ["O", 0.9383, 0.8646, 0.965], ["O", 0.7846, 0.6105, 0.9476], ["P", 0.2071, 0.31, 0.8917], ["O", 0.2213, 0.5787, 0.904], ["O", 0.9751, 0.2893, 0.8108], ["O", 0.4776, 0.3874, 0.6748], ["O", 0.2723, 0.2018, 0.8921], ["O", 0.2361, 0.9107, 0.7707], ["Ta", 0.5401, 0.7496, 0.7779], ["O", 0.8854, 0.2436, 0.8882]]}, "structure_after_r2scan": {"lattice_angstrom": [[12.697, 0.0, 0.0], [0.0, 12.697, 0.0], [0.0, 0.0, 34.497]], "sites_fractional": [["Ga", 0.9717, 0.9694, 0.456], ["In", 0.2652, 0.2616, 0.4653], ["Ga", 0.0019, 0.5051, 0.4561], ["In", 0.2335, 0.8026, 0.4813], ["Ga", 0.5053, 0.0214, 0.4445], ["In", 0.7427, 0.1907, 0.4626], ["Ga", 0.4895, 0.4694, 0.4607], ["In", 0.7937, 0.7602, 0.4618], ["Sb", 0.1257, 0.3775, 0.416], ["Sb", 0.3775, 0.1478, 0.4075], ["Sb", 0.1211, 0.8701, 0.414], ["Sb", 0.3809, 0.6328, 0.4248], ["Sb", 0.6225, 0.3577, 0.4157], ["Sb", 0.8928, 0.1228, 0.4104], ["Sb", 0.6193, 0.8666, 0.4149], ["Sb", 0.8844, 0.6224, 0.4093], ["Ga", 0.0065, 0.2572, 0.3689], ["In", 0.2505, 0.0022, 0.3692], ["Ga", 0.0028, 0.7488, 0.3676], ["In", 0.2595, 0.5101, 0.372], ["Ga", 0.5061, 0.2576, 0.3656], ["In", 0.7473, 0.9956, 0.3698], ["Ga", 0.4974, 0.7457, 0.3716], ["In", 0.7421, 0.4927, 0.3695], ["Sb", 0.1164, 0.125, 0.3221], ["Sb", 0.3836, 0.375, 0.3221], ["Sb", 0.1164, 0.625, 0.3221], ["Sb", 0.3836, 0.875, 0.3221], ["Sb", 0.6164, 0.125, 0.3221], ["Sb", 0.8836, 0.375, 0.3221], ["Sb", 0.6164, 0.625, 0.3221], ["Sb", 0.8836, 0.875, 0.3221], ["Ga", 0.0, 0.0, 0.276], ["In", 0.25, 0.25, 0.276], ["Ga", 0.0, 0.5, 0.276], ["In", 0.25, 0.75, 0.276], ["Ga", 0.5, 0.0, 0.276], ["In", 0.75, 0.25, 0.276], ["Ga", 0.5, 0.5, 0.276], ["In", 0.75, 0.75, 0.276], ["Sb", 0.1164, 0.375, 0.23], ["Sb", 0.3836, 0.125, 0.23], ["Sb", 0.1164, 0.875, 0.23], ["Sb", 0.3836, 0.625, 0.23], ["Sb", 0.6164, 0.375, 0.23], ["Sb", 0.8836, 0.125, 0.23], ["Sb", 0.6164, 0.875, 0.23], ["Sb", 0.8836, 0.625, 0.23], ["Ga", 0.0, 0.25, 0.184], ["In", 0.25, 0.0, 0.184], ["Ga", 0.0, 0.75, 0.184], ["In", 0.25, 0.5, 0.184], ["Ga", 0.5, 0.25, 0.184], ["In", 0.75, 0.0, 0.184], ["Ga", 0.5, 0.75, 0.184], ["In", 0.75, 0.5, 0.184], ["Sb", 0.1164, 0.125, 0.138], ["Sb", 0.3836, 0.375, 0.138], ["Sb", 0.1164, 0.625, 0.138], ["Sb", 0.3836, 0.875, 0.138], ["Sb", 0.6164, 0.125, 0.138], ["Sb", 0.8836, 0.375, 0.138], ["Sb", 0.6164, 0.625, 0.138], ["Sb", 0.8836, 0.875, 0.138], ["Ga", 0.0002, 0.9981, 0.0915], ["In", 0.2412, 0.2588, 0.0922], ["Ga", 0.9937, 0.5088, 0.0905], ["In", 0.248, 0.7527, 0.0935], ["Ga", 0.507, 0.9918, 0.093], ["In", 0.7506, 0.2457, 0.0879], ["Ga", 0.5068, 0.4893, 0.0943], ["In", 0.7458, 0.7555, 0.0894], ["Sb", 0.1078, 0.382, 0.0429], ["Sb", 0.3724, 0.1148, 0.0533], ["Sb", 0.1177, 0.8751, 0.0466], ["Sb", 0.3954, 0.6256, 0.0543], ["Sb", 0.6213, 0.3836, 0.0419], ["Sb", 0.8835, 0.1105, 0.0401], ["Sb", 0.6256, 0.8905, 0.0407], ["Sb", 0.8695, 0.6204, 0.0425], ["Ga", 0.9517, 0.2853, 0.0029], ["In", 0.2596, 0.9955, 0.9999], ["Ga", 0.9935, 0.7507, 0.0012], ["In", 0.2599, 0.5107, 0.0082], ["Ga", 0.516, 0.2184, 0.0169], ["In", 0.8032, 0.964, 0.9811], ["Ga", 0.5274, 0.7272, 0.0075], ["In", 0.7548, 0.4904, 0.9826], ["O", 0.7649, 0.3192, 0.8122], ["O", 0.4006, 0.6889, 0.5878], ["Ta", 0.0417, 0.7393, 0.607], ["O", 0.3772, 0.9063, 0.5887], ["P", 0.0268, 0.6786, 0.5181], ["O", 0.6562, 0.7331, 0.9145], ["O", 0.2538, 0.7382, 0.9464], ["P", 0.8105, 0.4269, 0.5024], ["Ta", 0.3856, 0.9508, 0.5308], ["Ta", 0.3222, 0.7948, 0.6162], ["O", 0.1741, 0.1169, 0.4755], ["O", 0.6186, 0.43, 0.735], ["O", 0.8025, 0.8538, 0.688], ["O", 0.5719, 0.6216, 0.5676], ["O", 0.5538, 0.2471, 0.5299], ["O", 0.9037, 0.7967, 0.5883], ["Ta", 0.6548, 0.128, 0.6381], ["O", 0.3475, 0.0986, 0.5478], ["O", 0.8421, 0.9029, 0.7799], ["P", 0.0846, 0.3884, 0.7173], ["O", 0.5579, 0.1287, 0.9778], ["O", 0.8343, 0.3572, 0.997], ["O", 0.2639, 0.3789, 0.8603], ["O", 0.1458, 0.0534, 0.6503], ["O", 0.0832, 0.8025, 0.9042], ["O", 0.167, 0.3477, 0.7483], ["Ta", 0.8742, 0.2227, 0.6995], ["Ta", 0.437, 0.9403, 0.873], ["O", 0.1311, 0.357, 0.6774], ["Ta", 0.66, 0.8834, 0.6845], ["O", 0.7899, 0.3474, 0.6995], ["O", 0.0937, 0.2749, 0.8799], ["O", 0.0319, 0.6432, 0.5612], ["O", 0.2011, 0.1817, 0.7098], ["P", 0.2462, 0.2478, 0.7452], ["O", 0.402, 0.9793, 0.4776], ["O", 0.6865, 0.5005, 0.6617], ["Ta", 0.3853, 0.9443, 0.7893], ["O", 0.8418, 0.6764, 0.7677], ["O", 0.6699, 0.8182, 0.7398], ["O", 0.8479, 0.9077, 0.4616], ["O", 0.4391, 0.0374, 0.8284], ["O", 0.667, 0.4963, 0.8135], ["O", 0.5781, 0.7697, 0.6694], ["Ta", 0.991, 0.1794, 0.9096], ["O", 0.5805, 0.4071, 0.582], ["O", 0.4363, 0.7258, 0.7341], ["O", 0.1287, 0.6979, 0.7525], ["Ta", 0.1263, 0.6712, 0.9205], ["O", 0.5003, 0.8647, 0.7784], ["O", 0.8938, 0.065, 0.8176], ["O", 0.381, 0.2986, 0.5732], ["O", 0.3729, 0.7207, 0.6611], ["Ta", 0.8805, 0.2116, 0.8164], ["O", 0.5166, 0.129, 0.6631], ["O", 0.8082, 0.4631, 0.7666], ["O", 0.6485, 0.122, 0.5853], ["Ta", 0.4799, 0.6544, 0.6908], ["Ta", 0.5113, 0.1078, 0.7174], ["O", 0.8527, 0.4834, 0.8371], ["P", 0.8141, 0.7784, 0.5586], ["O", 0.9272, 0.4245, 0.4913], ["O", 0.4442, 0.7108, 0.9637], ["Ta", 0.6771, 0.582, 0.5279], ["O", 0.7661, 0.317, 0.5001], ["O", 0.3569, 0.8623, 0.836], ["O", 0.5028, 0.6193, 0.8013], ["O", 0.5749, 0.369, 0.857], ["O", 0.752, 0.807, 0.971], ["O", 0.3619, 0.8773, 0.9823], ["O", 0.6619, 0.2815, 0.6375], ["O", 0.6922, 0.0227, 0.9408], ["O", 0.4514, 0.4078, 0.7849], ["O", 0.0492, 0.9092, 0.7899], ["O", 0.0961, 0.7758, 0.5138], ["O", 0.7966, 0.6726, 0.863], ["O", 0.1924, 0.753, 0.5977], ["Ta", 0.9325, 0.9209, 0.8284], ["O", 0.1106, 0.9263, 0.7033], ["O", 0.2497, 0.8894, 0.6548], ["O", 0.9368, 0.057, 0.9366], ["Ta", 0.6955, 0.7885, 0.8621], ["Ta", 0.514, 0.4835, 0.8237], ["O", 0.7871, 0.4736, 0.5433], ["O", 0.3472, 0.2969, 0.728], ["Ta", 0.8239, 0.8055, 0.7431], ["O", 0.3372, 0.5164, 0.9571], ["P", 0.2476, 0.0995, 0.914], ["O", 0.1385, 0.1113, 0.5488], ["Ta", 0.2593, 0.2098, 0.5624], ["Ta", 0.5781, 0.3383, 0.9089], ["O", 0.2189, 0.3637, 0.9272], ["O", 0.3973, 0.8351, 0.9122], ["O", 0.8, 0.8879, 0.8583], ["Ta", 0.6141, 0.1073, 0.5302], ["Ta", 0.1337, 0.2052, 0.6603], ["P", 0.7734, 0.4406, 0.808], ["O", 0.0291, 0.0059, 0.5032], ["O", 0.9897, 0.1962, 0.6627], ["O", 0.2536, 0.1893, 0.7814], ["O", 0.6365, 0.6505, 0.9823], ["O", 0.9608, 0.7673, 0.834], ["O", 0.026, 0.6577, 0.6464], ["O", 0.9819, 0.3308, 0.7225], ["Ta", 0.0373, 0.9337, 0.928], ["O", 0.5703, 0.8789, 0.8656], ["O", 0.9717, 0.7769, 0.7277], ["O", 0.7804, 0.138, 0.6684], ["Ta", 0.7507, 0.4831, 0.7126], ["Ta", 0.3274, 0.4734, 0.9063], ["O", 0.7678, 0.6691, 0.567], ["Ta", 0.476, 0.3703, 0.5411], ["O", 0.0708, 0.5924, 0.491], ["O", 0.6111, 0.6322, 0.7265], ["O", 0.2974, 0.0105, 0.8925], ["P", 0.1399, 0.0503, 0.5101], ["O", 0.6589, 0.7478, 0.812], ["O", 0.617, 0.0073, 0.7174], ["Ta", 0.1221, 0.8436, 0.7509], ["Ta", 0.5908, 0.4093, 0.6362], ["P", 0.4684, 0.5904, 0.5875], ["O", 0.1244, 0.0903, 0.9108], ["P", 0.595, 0.091, 0.9374], ["O", 0.8749, 0.5661, 0.7083], ["O", 0.548, 0.2347, 0.7378], ["O", 0.7506, 0.1008, 0.5159], ["O", 0.6239, 0.1945, 0.9148], ["O", 0.4331, 0.52, 0.7104], ["O", 0.9925, 0.2639, 0.951], ["O", 0.6609, 0.4258, 0.9369], ["Ta", 0.9853, 0.625, 0.7448], ["O", 0.5058, 0.0389, 0.915], ["O", 0.218, 0.9565, 0.5157], ["O", 0.2224, 0.2925, 0.522], ["O", 0.5903, 0.1136, 0.4717], ["Ta", 0.4801, 0.3842, 0.7278], ["O", 0.1519, 0.941, 0.9581], ["O", 0.195, 0.2373, 0.6131], ["O", 0.7508, 0.5109, 0.478], ["O", 0.656, 0.9733, 0.6416], ["O", 0.0051, 0.9668, 0.8724], ["O", 0.9103, 0.7049, 0.5091], ["O", 0.3553, 0.8085, 0.5194], ["O", 0.0159, 0.6064, 0.8875], ["O", 0.998, 0.5813, 0.7959], ["O", 0.0691, 0.6526, 0.9695], ["O", 0.6749, 0.6961, 0.4966], ["O", 0.4303, 0.5179, 0.8679], ["P", 0.3617, 0.7915, 0.9513], ["O", 0.5609, 0.4896, 0.5092], ["O", 0.4047, 0.3746, 0.4898], ["O", 0.0588, 0.881, 0.6348], ["P", 0.714, 0.705, 0.9528], ["O", 0.4408, 0.3603, 0.922], ["O", 0.0752, 0.5061, 0.7233], ["P", 0.1401, 0.9359, 0.6601], ["O", 0.5358, 0.9804, 0.5361], ["O", 0.4016, 0.0416, 0.7434], ["O", 0.8737, 0.152, 0.7434], ["Ta", 0.9282, 0.6271, 0.8447], ["O", 0.4954, 0.557, 0.6304], ["O", 0.2808, 0.1169, 0.9553], ["O", 0.4089, 0.5057, 0.5655], ["O", 0.9494, 0.8639, 0.9662], ["O", 0.7995, 0.622, 0.9467], ["P", 0.2059, 0.3069, 0.888], ["O", 0.226, 0.5798, 0.8956], ["O", 0.999, 0.2662, 0.8045], ["O", 0.491, 0.3593, 0.6712], ["O", 0.2737, 0.2015, 0.8894], ["O", 0.2566, 0.8877, 0.7658], ["Ta", 0.5638, 0.7244, 0.7682], ["O", 0.8885, 0.2163, 0.8731]]}, "definitions": "The barrier for holes is the channel's valence edge less the insulator's, and that for electrons is the insulator's conduction edge less the channel's. By our own rule, the glass's valence edge passes over one filled level for every 20 anions, which in oxides usually puts it 0.2 to 0.7 eV under the highest, and with nitrogen can put it further. Its conduction edge passes over up to as many empty levels that are spread over fewer than ten atoms.", "notes_on_the_results": {"caveats": ["The channel has next to no gap in this calculation, and any that the real one has would lower the barrier for electrons."]}, "run_times": ["r²SCAN and HSE06 on the channel's crystal in our DFT code (8 atoms): 296 s on 16 vCPUs (Intel Xeon).", "melt, quench and vibrations of the glass with PET-MAD, 6 runs (105 atoms): 1,186 to 1,490 s each on 4 vCPUs (Intel Xeon).", "r²SCAN relaxation of the glass in our DFT code, 6 runs (105 atoms): 248 to 983 s each on 16 vCPUs (AMD EPYC, Intel Xeon).", "levels of the glass in our DFT code, once with HSE06 and twice with dielectric-dependent PBE0, 6 runs (105 atoms): 275 to 430 s each on 16 vCPUs (AMD EPYC, Intel Xeon).", "melt and quench of the insulator on the channel with PET-MAD, 10 runs (261 atoms): 1,205 to 3,281 s each on 16 vCPUs (AMD EPYC).", "r²SCAN relaxation of the stack in our DFT code, 10 runs (261 atoms): 444 to 1,252 s each on 16 vCPUs (AMD EPYC, Intel Xeon)."]}